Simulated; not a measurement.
{"formula": "Ba3U4O12", "space_group": "C2/m", "property": "electric field gradients and quadrupole couplings", "method": {"name": "r²SCAN+U (U = 1 eV on uranium)", "program": "dft", "known_error": "In our tests on 74 crystals, none a known magnet or with a U, 83 quadrupole couplings lay typically 10% from the measured ones, but small ones can be far off, and in four salts with nearly degenerate d orbitals Fe's Mössbauer splittings were mostly 1.6 to 3 times too large."}, "notes": ["The gradients are for atoms at rest. Vzz is the tensor's principal value of largest size. A coupling is the size of eQVzz/h, for the isotope's tabulated quadrupole moment Q (Stone, IAEA, INDC(NDS)-0833, 2021). A site's number counts its element's sites in the structure's order.", "Spin–orbit coupling is left out, which can move the gradients at and beside U. In our tests it moved some heavy elements' by next to nothing, and Bi's in Bi₂Se₃ by over half.", "The gradients are those of the magnetic state, whose order, uneven filling of the orbitals or slight distortion can give a site a gradient or an asymmetry that the structure's symmetry forbids. Where it makes a site's atoms differ, the largest is given. An NQR line leaves out the hyperfine field of that order, which would split it.", "The remaining notes are on the crystal's structure and ground state.", "The ground state's moments on uranium are the spins alone, without the orbital moments that spin–orbit coupling brings. The real moments on uranium, and their order, may be quite different, or they may vanish.", "In our tests on UO₂, CeO₂ and CeF₃, the gap in r²SCAN+U was about 1 to 3 eV too narrow (against the measured gaps in Chen and Kaltsoyannis, J. Phys. Chem. C 126, 11426, 2022; Lukens et al., Chemical Science, 2023; and Itoh et al., Journal of Luminescence, 2009).", "With spin–orbit coupling a gap in r²SCAN+U is usually too narrow, so it needn't be nearer the real one than the gap without.", "r²SCAN+U can choose the wrong magnetic order, or give one to a crystal that really has none.", "With a U, an order of the f orbitals can distort a crystal far more than it really does."], "caution": "Some of these results are doubtful; see the notes after them.", "values": {"sites": {"Ba1": {"Vzz_1e21_V_per_m2": -10.6, "asymmetry": 0.43, "isotope": "137Ba", "quadrupole_coupling_size_MHz": 60.4, "highest_NQR_line_MHz": 31.1}, "Ba2": {"Vzz_1e21_V_per_m2": -11.0, "asymmetry": 0.26, "isotope": "137Ba", "quadrupole_coupling_size_MHz": 62.8, "highest_NQR_line_MHz": 31.7}, "Ba3": {"Vzz_1e21_V_per_m2": -11.6, "asymmetry": 0.51, "isotope": "137Ba", "quadrupole_coupling_size_MHz": 65.9, "highest_NQR_line_MHz": 34.4}, "U1": {"Vzz_1e21_V_per_m2": null}, "U2": {"Vzz_1e21_V_per_m2": null}, "O1": {"Vzz_1e21_V_per_m2": -1.04, "asymmetry": 0.7, "Vzz_axis": "along b (towards a neighbouring U)", "isotope": "17O", "quadrupole_coupling_size_MHz": 0.641, "highest_NQR_line_MHz": 0.178}, "O2": {"Vzz_1e21_V_per_m2": 0.83, "asymmetry": 0.51, "Vzz_axis": "along b (towards a neighbouring U)", "isotope": "17O", "quadrupole_coupling_size_MHz": 0.515, "highest_NQR_line_MHz": 0.148}, "O3": {"Vzz_1e21_V_per_m2": -0.32, "asymmetry": 0.86, "Vzz_axis": "at 79° to its shortest bond (to U)", "isotope": "17O", "quadrupole_coupling_size_MHz": 0.198, "highest_NQR_line_MHz": 0.054}, "O4": {"Vzz_1e21_V_per_m2": 0.39, "asymmetry": 0.75, "Vzz_axis": "at 51° to its shortest bond (to U)", "isotope": "17O", "quadrupole_coupling_size_MHz": 0.243, "highest_NQR_line_MHz": 0.067}}}, "structure": {"cell": {"a": 12.293, "b": 8.741, "c": 8.76, "beta": 134.49}, "sites": [["Ba", "2a", 0, 0, 0], ["Ba", "2b", 0, 0.5, 0], ["Ba", "2c", 0, 0, 0.5], ["U", "4e", 0.25, 0.25, 0], ["U", "4f", 0.25, 0.25, 0.5], ["O", "4i", 0.2586, 0, 0.5415], ["O", "4i", 0.268, 0, 0.9891], ["O", "8j", 0.009, 0.2146, 0.7467], ["O", "8j", 0.2154, 0.2388, 0.2087]], "relaxed_in": "r²SCAN+U (U = 1 eV on uranium)", "starting_structure": "a calculated one from the Alexandria database"}, "ground_state": {"method": "r²SCAN+U", "program": "dft", "energy_above_hull_meV_per_atom": 46, "magnetic_order": "antiferromagnetic"}, "notes_on_the_results": {"notes": ["In 10²¹ V/m², Vzz comes out as +31.8 (asymmetry 0.31) at U1 and +26.9 (asymmetry 0.61) at U2. That isn't given as a value, since the f shell may be partly filled, and this calculation can't be relied on for which of its orbitals are filled.", "By Löwdin's projections, O1's p orbital along the axis of Vzz holds 1.58 electrons, and the two across it 1.64 each on average; O2's p orbital along the axis of Vzz holds 1.55 electrons, and the two across it 1.64 each on average; O4's p orbital along the axis of Vzz holds 1.61 electrons, and the two across it 1.62 each on average. These counts move charge from anions to cations, so they compare only between sites with like neighbours, and to about 0.03 electron. In our tests an imbalance of under 0.2 electron followed the gradient poorly.", "Where the asymmetry is near 1, Vzz's sign and axis say little.", "The remaining notes are on the crystal's structure and ground state.", "The crystal's relaxation began in space group Im-3 with 19 atoms in the primitive cell, and didn't keep that symmetry.", "The electrons with a U may settle in several states, and this is the lowest that a search found in this cell.", "The ground state's band edges weren't searched for again with spin–orbit coupling, so its gap with that may be too wide."]}, "run_times": {"this_property": ["r²SCAN+U single point with electric field gradients (38 atoms, 54 k-points, spin-polarised): 2.3 min on 16 vCPUs (Intel Xeon).", "r²SCAN+U single point (38 atoms, 54 k-points, spin-polarised): 3.9 min on 16 vCPUs (Intel Xeon).", "Together these used 98 vCPU-minutes."]}}